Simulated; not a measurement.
{"formula": "KSr2PuO6", "space_group": "P2_1/c", "property": "Bader charges", "method": {"name": "r²SCAN+U (U = 1 eV on Pu), with Bader's analysis of the density", "program": "our DFT code", "known_error": "In our tests on over 100 crystals, our DFT code's and VASP's mean charges of an element differed by 0.01 e in the median, and by about 0.3 e at most, in perchlorates, where our DFT code's match a calculation with all the electrons."}, "notes": ["A Bader charge is not an oxidation state: in a salt it's usually smaller, and in an alloy it also counts how the atoms share the space.", "Our own script averages the atoms' charges, and gives any maximum of the density on a bond between two like atoms of a non-metal or metalloid to those atoms.", "The values leave out spin–orbit coupling.", "The remaining notes are on the crystal's structure and ground state.", "With spin–orbit coupling a gap in r²SCAN+U is usually too narrow, so it needn't be nearer the real one than the gap without.", "r²SCAN+U can choose the wrong magnetic order, or give one to a crystal that really has none."], "caution": "The crystal's structure or ground state is in some doubt; see the notes after the results.", "values": {"mean_charges_e": {"K": 0.84, "Sr": 1.64, "Pu": 2.72, "O": -1.14}, "mean_basin_volumes_Å3": {"K": 18.3, "Sr": 17.7, "Pu": 12.9, "O": 16.1}}, "structure": {"cell": {"a": 5.971, "b": 6.35, "c": 10.328, "beta": 123.47}, "sites": [["K", "2a", 0, 0, 0], ["Sr", "4e", 0.2164, 0.0496, 0.7338], ["Pu", "2d", 0.5, 0, 0.5], ["O", "4e", 0.1873, 0.1621, 0.4641], ["O", "4e", 0.2462, 0.7483, 0.8988], ["O", "4e", 0.4236, 0.0924, 0.2941]], "relaxed_in": "r²SCAN+U (U = 1 eV on Pu)", "starting_structure": "a calculated one from the Alexandria database"}, "ground_state": {"method": "r²SCAN+U", "program": "our DFT code", "energy_above_hull_meV_per_atom": 0, "magnetic_order": "ferromagnetic", "kind_of_order_is_decided_in_this_method": false}, "notes_on_the_results": {"notes": ["The remaining notes are on the crystal's structure and ground state.", "The ground state's moments on plutonium are the spins alone, without the orbital moments that spin–orbit coupling brings. The real moments on plutonium, and their order, may be quite different, or they may vanish.", "The magnetic order is undecided, since the lowest states are too close to rank with confidence.", "The gap depends on the order: in r²SCAN+U and on the same k-points, another state, with opposed spins and no net moment, has a gap that is 0.06 eV wider."]}, "run_times": {"this_property": ["Our DFT code, r²SCAN+U single point with Bader charges (20 atoms, 160 k-points, spin-polarised): 89 s on 16 vCPUs (Intel Xeon)."]}}